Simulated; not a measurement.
{"formula": "TlCaBrCl2", "space_group": "Cmcm", "property": "band gap", "method": {"name": "HSE06, without phonons or spin–orbit coupling, but for the values that name the coupling", "program": "dft", "known_error": "In our tests on ten halides of Tl or Pb, HSE06 without spin–orbit coupling missed the measured gap by 0.3 eV on average, either way."}, "notes": ["HSE06's band edges were sought on its k-mesh, at points where the ground state's bands lie at or near their edges, and where its own levels pointed to a narrower gap. So a place that symmetry doesn't fix is usually taken from those bands, and is only rough.", "The change that spin–orbit coupling makes to the gap is from HSE06 made self-consistent with it.", "In our tests on five halides of Tl or Pb, HSE06's gap with the coupling was 0.4 to 1.0 eV narrower than the measured one.", "Coordinates of k are in the reciprocal axes of the conventional cell."], "values": {"band_gap_eV": 4.73, "gap_type": "indirect, but nearly direct", "valence_top_at": "near k = (0.11, 1, 0)", "conduction_bottom_at": "zone-boundary point k = (0, 1, 0)", "least_direct_gap_eV": 4.75, "least_direct_gap_at": "zone-boundary point k = (0, 1, 0)", "band_gap_with_spin_orbit_eV": 4.41, "gap_type_with_spin_orbit": "indirect", "least_direct_gap_with_spin_orbit_eV": 4.5}, "structure": {"cell": {"a": 4.049, "b": 13.002, "c": 10.94}, "sites": [["Tl", "4c", 0, 0.243, 0.25], ["Ca", "4a", 0, 0, 0], ["Br", "4c", 0, 0.9373, 0.25], ["Cl", "8f", 0, 0.3635, 0.5431]], "relaxed_in": "r²SCAN+rVV10", "starting_structure": "a calculated one, made by putting other elements into a structure from the Materials Project or the Crystallography Open Database and relaxing it with the learned potential PET-OMat"}, "ground_state": {"method": "r²SCAN+rVV10", "program": "dft", "energy_above_hull_meV_per_atom": 21, "band_gap_eV": 4.2, "band_gap_with_spin_orbit_eV": 3.85, "magnetic_order": "none"}, "notes_on_the_results": {"notes": ["At their nearest, the two edges' k-points lie 0.17 Å⁻¹ apart."]}, "run_times": {"this_property": ["HSE06 single point with band energies, 2 runs (10 atoms): 9 s (12 k-points, bands at 2 k-points) and 17 s (24 k-points, bands at 5 k-points) on 16 vCPUs (Intel Xeon).", "HSE06+SOC single point with band energies (10 atoms, 12 k-points, bands at 2 k-points): 28 s on 16 vCPUs (AMD EPYC).", "Together these used 14 vCPU-minutes."]}}